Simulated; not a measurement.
{"formula": "Rb2MnSnTe4", "space_group": "Fddd", "property": "relaxed structure and formation energy", "method": {"name": "r²SCAN+rVV10", "program": "dft"}, "notes": ["A learned potential took the relaxation's first steps, and DFT finished it. No distortion of lower symmetry was looked for, except any that an order of spins or orbitals brings, so the crystal may be unstable against one.", "The values with spin–orbit coupling rest on a further run, with no atom moved and the spins started along c. All the others leave it out.", "The hull is built from a list of measured and predicted phases of these elements, in the same method. Most of those were relaxed by a learned potential and then loosely by DFT, which in a few left the potential's cell as it was.", "In our tests the cohesive energies of 22 transition metals missed by 0.4 eV per atom on average, and a compound carries its elements' errors in proportion.", "Our list of phases has no other structure of this formula, so none was compared.", "Its gap is called direct or indirect in the zone of the magnetic cell, which is twice as large as the crystal's primitive cell and folds its bands.", "Without a U, the gap in r²SCAN+rVV10 of a compound with moments on an open d shell can be several times too narrow.", "With spin–orbit coupling a gap in r²SCAN+rVV10 is usually too narrow, so it needn't be nearer the real one than the gap without.", "r²SCAN+rVV10 can choose the wrong magnetic order, or give one to a crystal that really has none."], "caution": "Some of these results are doubtful; see the notes after them.", "structure": {"origin_choice": 2, "cell": {"a": 6.675, "b": 14.839, "c": 25.094}, "sites": [["Rb", "16g", 0.125, 0.125, 0.4396], ["Mn", "8a", 0.125, 0.125, 0.125], ["Sn", "8b", 0.125, 0.125, 0.625], ["Te", "32h", 0.1275, 0.2716, 0.3121]], "relaxed_in": "r²SCAN+rVV10", "before_relaxation": {"source": "a calculated one, made by putting other elements into a structure from the Materials Project or the Crystallography Open Database and relaxing it with the learned potential PET-OMat", "space_group": "Fddd", "origin_choice": 2, "cell": {"a": 6.739, "b": 15.435, "c": 25.529}, "sites": [["Rb", "16g", 0.125, 0.125, 0.4393], ["Mn", "8a", 0.125, 0.125, 0.125], ["Sn", "8b", 0.125, 0.125, 0.625], ["Te", "32h", 0.1234, 0.2747, 0.313]]}}, "values": {"formation_energy_eV_per_atom": -0.767, "energy_above_hull_meV_per_atom": 27, "cohesive_energy_eV_per_atom": 3.09, "band_gap_eV": 1.18, "gap_is_direct": true, "least_direct_gap_eV": 1.18, "density_g_per_cm3": 4.57, "volume_Å3_per_atom": 38.84, "magnetic_order": "antiferromagnetic", "kind_of_order_is_decided_in_this_method": true, "net_moment_μB_per_formula_unit": 0.0, "formation_energy_with_spin_orbit_eV_per_atom": -0.762, "band_gap_with_spin_orbit_eV": 1.08, "dimensions_of_bonding": 3, "is_polar": false, "nearest_neighbours_Å": {"Sn–Te": 2.75, "Mn–Te": 2.77, "Rb–Te": 3.81}, "neighbours": {"Rb": "8 Te at 3.81 to 4.00 Å", "Mn": "4 Te at 2.77 Å and 2 Sn at 3.34 Å [MnTe₄ tetrahedron, angles 105 to 113°]", "Sn": "4 Te at 2.75 Å and 2 Mn at 3.34 Å [SnTe₄ tetrahedron, angles 106 to 112°]", "Te": "1 Sn at 2.75 Å, 1 Mn at 2.77 Å (Sn–Te–Mn 74°) and 4 Rb at 3.81 to 4.00 Å"}, "lowest_mixture_of_other_formulas": [{"formula": "Rb2Mn3Te4", "space_group": "Ibam", "share_of_atoms": 0.375, "formation_energy_eV_per_atom": -0.913, "structure_is_from": "the Materials Project"}, {"formula": "Rb2SnTe3", "space_group": "Cmce", "share_of_atoms": 0.375, "formation_energy_eV_per_atom": -0.848, "structure_is_by_analogy": true}, {"formula": "Rb2SnTe5", "space_group": "I4/mcm", "share_of_atoms": 0.167, "formation_energy_eV_per_atom": -0.661, "structure_is_from": "the Materials Project"}, {"formula": "SnTe", "space_group": "Fm-3m", "share_of_atoms": 0.083, "formation_energy_eV_per_atom": -0.283, "structure_is_from": "the Materials Project"}], "energy_above_that_mixture_meV_per_atom": 27}, "notes_on_the_results": {"notes": ["Through its 4 Te, Mn shares edges with 2 Sn. Through its 4 Te, Sn shares edges with 2 Mn. That count leaves out Rb.", "The formation energy is relative to bcc Rb, antiferromagnetic δ-Mn (lower in r²SCAN+rVV10 than its usual form), grey Sn and trigonal Te.", "The relaxed crystal is itself among the listed phases, one from Alexandria.", "Its band edges weren't searched for again with spin–orbit coupling, so its gap with that may be too wide."], "on_the_method": {"known_error": "On compounds with a large volume per atom in our tests, it missed measured formation enthalpies by 0.06 eV per atom and volumes by 1.7% on average. Its competing phases and elements may have used any of our builds. Put on one zero, their energies agreed within 0.13 meV per atom in nine of ten, but about one magnetic run in fifty ended in another state."}}, "run_times": {"relaxation_and_ground_state": ["The learned potential PET-OMat, first guess at the structure, which DFT may not use (16 atoms): 9 s on 4 vCPUs (AMD EPYC).", "r²SCAN+rVV10 single point, 4 runs (16 atoms, spin-polarised): from 25 s (12 k-points, light settings) to 51 s (20 k-points) on 4 vCPUs (Intel Xeon), summing to 2.3 min.", "r²SCAN+rVV10 single point, 3 runs (32 atoms, spin-polarised, light settings): from 5 s (6 k-points) to 32 s (12 k-points) on 16 vCPUs, summing to 66 s.", "r²SCAN+rVV10 relaxation, 4 runs (spin-polarised): from 20 s (16 atoms, 45 k-points, 7 steps) to 91 s (32 atoms, 48 k-points, 4 steps) on 16 vCPUs, summing to 3.2 min.", "r²SCAN+rVV10 single point with band energies, 3 runs (32 atoms, spin-polarised): from 27 s (48 k-points, bands at 7 k-points) to 2.5 min (48 k-points, bands at 79 k-points) on 16 vCPUs, summing to 3.7 min.", "r²SCAN+rVV10+SOC single point with band energies (32 atoms, 6 k-points, bands at 12 k-points): 2.5 min on 16 vCPUs (Intel Xeon).", "Together these used 3.0 vCPU-hours."]}}